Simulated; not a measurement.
{"formula": "Ga3AlN4", "space_group": "P-43m", "property": "point defect", "of": {"defect": "Si on Ga's site"}, "method": {"name": "HSE06 supercell at one k-point, with the atoms held where r²SCAN left them after a search in PBEsol, and corrected for its size", "program": "VASP 6.6.1, with our DFT code for the band gap and the permittivities, and pydefect 0.10.1 for the correction", "known_error": "Twenty donors' levels were 0.13 eV from measured ones on average, but the eight deeper than 0.1 eV were 0.3 off and the worst 1.2."}, "notes": ["Charges from +1 to −1 were calculated, in a supercell of 72 atoms whose images lie 10.0 Å apart. There, at one mean-value k-point, away from Γ, VASP relaxed eight defect structures with PBEsol, and then, with r²SCAN, the best at each charge that the defect held. A relaxation stops, often at its first step in the second functional, once it is predicted to gain under 4 meV more in the first or 8 meV in the second, and that gain is counted. One that runs out of steps may have up to 50 meV left. The size correction (after Kumagai and Oba) uses a static permittivity of 9.4.", "Only the nearest neighbours are listed, so longer bonds may be left out.", "The remaining notes are on the crystal's structure and ground state.", "The gap in r²SCAN is typically 20 to 30% too narrow, by our tests."], "caution": "Some of these results are doubtful; see the notes after them.", "values": {"host_band_gap_eV": 3.63, "stable_charges": [1, 0], "transition_levels": [{"charges": "+1/0", "above_valence_band_eV": 3.59, "below_conduction_band_eV": 0.04, "kind": "shallow donor"}]}, "structure": {"cell": {"a": 4.466}, "sites": [["Ga", "3c", 0, 0.5, 0.5], ["Al", "1a", 0, 0, 0], ["N", "4e", 0.2447, 0.2447, 0.2447]], "relaxed_in": "r²SCAN", "starting_structure": "a calculated one from the Open Quantum Materials Database"}, "ground_state": {"method": "r²SCAN", "program": "our DFT code", "energy_above_hull_meV_per_atom": 12, "magnetic_order": "none"}, "notes_on_the_results": {"notes": ["VASP then ran HSE06 on two of the defect's structures and on the perfect cell, with the atoms held. Those are the states that were stable in r²SCAN or might become so, and the hybrid hasn't tested any other charge. The valence-band top is the perfect cell's highest level, moved by r²SCAN's step from its k-point to the true top, and the gap of 3.6 eV is HSE06's by our DFT code.", "As the Fermi level rises through the gap, the defect's charge goes from +1 to 0. (+1/0) is shallow: no deeper state of its electron was found, and a hydrogen-like model with a calculated band mass of 0.23 free-electron masses binds it by roughly 0.035 eV. No negative state was found to be stable in the gap.", "Counting from the valence-band top, the study from r²SCAN's energies, in the same gap, has (+1/0) shallow, about 0.035 eV from the conduction-band bottom by a hydrogen-like model.", "At a charge of +1, it has 4 N at 1.77 Å, where Ga had 4 N at 1.95 Å.", "In HSE06 some of the charge is in a band at a charge of 0, so that state is left out.", "At a charge of −1 the extra electrons spread widely from each of the search's usual starting structures that settled in PBEsol, whose conduction band lies too low. So three distorted starting structures were relaxed again at a k-point where that band lies 0.93 eV higher. The lowest structure that kept those electrons localised was relaxed in r²SCAN at the usual k-point, and kept them there too.", "These further numbers aren't settled. A state at a charge of 0 isn't counted, since some of the charge is in a band. If it is counted, then by HSE06's own states, at +1 and 0, (+1/0) lies 0.58 eV inside the conduction band. The energy of so spread an electron depends on the cell. At its one k-point, the perfect crystal's lowest empty level lies 1.02 eV above the conduction-band bottom, and the electron gains up to 0.16 eV by exchange with itself.", "A shallow level's depth isn't the hybrid's own, since the model takes its mass and permittivity from the study in r²SCAN. HSE06 often makes so wide a gap too narrow, by a few tenths of an eV or, in the widest, by over 2 eV, so levels may lie further from one edge or both than is given, and one just inside the true gap may be missed.", "The remaining notes are on the crystal's structure and ground state.", "Another structure of this formula, one from the Materials Project in space group Pm, lies 8 meV per atom below the crystal."]}, "run_times": {"this_property": ["Our DFT code, r²SCAN single point (8 atoms, 5×5×5 k-mesh): 5 s on 4 vCPUs (AMD EPYC).", "Our DFT code, HSE06 single point (8 atoms, 5×5×5 k-mesh): 6 s on 16 vCPUs (AMD EPYC).", "Our DFT code, r²SCAN single point with band energies (8 atoms, 256 k-points, bands at 4 k-points): 6 s on 4 vCPUs (AMD EPYC).", "Our DFT code, r²SCAN DFPT Γ-point phonons, permittivity and Born charges with their ground state (8 atoms, 256 k-points, further k-points of its own for the field's response): 11 s on 16 vCPUs (AMD EPYC).", "pydefect, finite-size charge corrections, 9 runs: 2 s each on 4 vCPUs (AMD EPYC), summing to 18 s.", "Its runs, timed or not, include those on the perfect crystal, and the semilocal search for the defect's structures."]}}